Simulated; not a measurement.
{"formula": "Ag2TeS3", "space_group": "C2/c", "property": "electric field gradients and quadrupole couplings", "method": {"name": "r²SCAN", "program": "dft", "known_error": "These runs use's own PAW data, which differ from the ground state's."}, "notes": ["The gradients are for atoms at rest. Vzz is the tensor's principal value of largest size. A coupling is the size of eQVzz/h, for the isotope's tabulated quadrupole moment Q (Stone, IAEA, INDC(NDS)-0833, 2021). A site's number counts its element's sites in the structure's order.", "Spin–orbit coupling is left out, which can move the gradients at and beside Te. In our tests it moved some heavy elements' by next to nothing, and Bi's in Bi₂Se₃ by over half.", "The remaining notes are on the crystal's structure and ground state.", "r²SCAN puts Cu's and Ag's filled d levels too high, so such a compound's gap is typically 0.6 to 1.1 eV too narrow, and can close."], "caution": "Some of these results are doubtful; see the notes after them.", "structure": {"cell": {"a": 12.285, "b": 5.506, "c": 7.682, "beta": 108.22}, "sites": [["Ag", "8f", 0.1673, 0.0003, 0.0836], ["Te", "4e", 0, 0.4984, 0.25], ["S", "4e", 0, 0.0595, 0.25], ["S", "8f", 0.1635, 0.4997, 0.5819]], "relaxed_in": "r²SCAN", "starting_structure": "a calculated one from the Alexandria database"}, "values": {"sites": {"Ag": {"Vzz_1e21_V_per_m2": -2.01, "asymmetry": 0.14}, "Te": {"Vzz_1e21_V_per_m2": -18.8, "asymmetry": 0.02}, "S1": {"Vzz_1e21_V_per_m2": 20.2, "asymmetry": 0.09, "Vzz_axis": "along b (towards a neighbouring Te)", "isotope": "33S", "quadrupole_coupling_size_MHz": 33.9, "highest_NQR_line_MHz": 17.0}, "S2": {"Vzz_1e21_V_per_m2": -9.05, "asymmetry": 0.07, "Vzz_axis": "along b (towards a neighbouring Ag)", "isotope": "33S", "quadrupole_coupling_size_MHz": 15.2, "highest_NQR_line_MHz": 7.6}}}, "ground_state": {"method": "r²SCAN", "program": "dft", "energy_above_hull_meV_per_atom": 60, "magnetic_order": "none"}, "notes_on_the_results": {"notes": ["By Löwdin's projections in the DFT code, S1's p orbital along the axis of Vzz holds 1.19 electrons, and the two across it 1.77 each on average; S2's p orbital along the axis of Vzz holds 1.75 electrons, and the two across it 1.48 each on average. These counts move charge from anions to cations, so they compare only between sites with like neighbours, and to about 0.03 electron. In our tests such counts followed large changes of a gradient, but not always those of about 10%.", "At Ag and Te, a coarser mesh of k-points may change the gradient by up to a quarter, or by 0.04 × 10²¹ V/m² where it is small.", "The remaining notes are on the crystal's structure and ground state.", "The crystal lies 60 meV per atom above another structure of this formula, a measured one (COD 1509712) in space group Cc."]}, "run_times": {"this_property": ["r²SCAN single point with electric field gradients (12 atoms, 972 k-points): 31 s on 16 vCPUs (Intel Xeon).", "r²SCAN single point with electric field gradients on a coarser k-mesh as a check (12 atoms, 405 k-points): 62 s on 4 vCPUs (Intel Xeon).", "r²SCAN single point (12 atoms, 200 k-points): 11 s on 16 vCPUs (AMD EPYC).", "Together these used 15 vCPU-minutes."]}}